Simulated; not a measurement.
{"formula": "HoRh2", "space_group": "Fd-3m", "property": "relaxed structure and ground state", "method": {"name": "revPBE", "program": "our DFT code", "in_general": "The crystal is relaxed with density functional theory in our DFT code, a plane-wave PAW code, using revPBE, a GGA functional, with spin. DFT starts from a learned potential's guess (PET-MAD or PET-OMat) where that lies near the starting structure, and from the starting structure too where the guess goes far. A few collinear magnetic orders are tried wherever a moment survives, and the relaxation keeps the starting symmetry unless such an order lowers it. All this is at 0 K, for perfectly ordered crystals, without zero-point energy, spin–orbit coupling, a Hubbard U or long-range dispersion forces.", "caveats": ["Holding 4f in the core can leave false steps in formation energy against La and Lu, which keep it in the valence. We haven't measured them in revPBE. A frozen 4f shell overstates the lanthanides' contraction. In our r²SCAN tests against measured cells, insulators' volumes were typically 2% too large with Pr or Nd and 1 to 2% too small with Dy to Tm, against 0.5% too large with Y, La or Lu.", "Our PAW files hold the 4f electrons of Ho in the core, as those of a trivalent ion, so its 4f moments and levels are left out unless a method treats that shell by name."]}, "notes": ["Ho is calculated as trivalent, with its 4f electrons held in the core, so their moment and levels are left out. Its PAW file is pslibrary's, regenerated by Quantum ESPRESSO 7.5's atomic code with an added f projector that was set by agreement with VASP.", "Holding 4f in the core can leave false steps in formation energy against La and Lu, which keep it in the valence. We haven't measured them in revPBE. A frozen 4f shell overstates the lanthanides' contraction. In our r²SCAN tests against measured cells, insulators' volumes were typically 2% too large with Pr or Nd and 1 to 2% too small with Dy to Tm, against 0.5% too large with Y, La or Lu."], "structure": {"origin_choice": 2, "cell": {"a": 7.562}, "sites": [["Ho", "8a", 0.125, 0.125, 0.125], ["Rh", "16d", 0.5, 0.5, 0.5]], "relaxed_in": "revPBE", "starting_structure": "a measured one from the Crystallography Open Database", "before_relaxation": {"space_group": "Fd-3m", "origin_choice": 2, "cell": {"a": 7.425}, "sites": [["Ho", "8a", 0.125, 0.125, 0.125], ["Rh", "16d", 0.5, 0.5, 0.5]]}}, "values": {"volume_Å3_per_atom": 18.02, "density_g_per_cm3": 11.39, "formation_energy_eV_per_atom": -0.741, "band_gap_eV": 0.0, "magnetic_order_without_4f_moments": "none"}, "measured": ["Measured at an unlisted temperature: a = 7.425 Å (Loebich and Raub, Journal of the Less-Common Metals 46, 1, 1976; COD 1522391). The relaxed volume is 5.6% larger."], "notes_on_the_results": {"notes": ["Relaxed HoRh₂: space group Fd-3m, 6 atoms in the primitive cell, 18.02 Å³ per atom, 11.39 g/cm³", "Neighbours: Ho has 12 Rh at 3.14 Å and 4 Ho at 3.27 Å. Rh has 6 Rh at 2.67 Å and 6 Ho at 3.14 Å [icosahedron].", "Formation energy: −0.741 eV per atom, from hcp Ho (space group P6_3/mmc) and fcc Rh (space group Fm-3m).", "Magnetism: no moments. No lower state came from starting with parallel spins. Ho's 4f moment is left out, since its 4f electrons are held in the core.", "Band gap (revPBE): none, so it is a metal. The density of states at the Fermi level, averaged over about 0.1 eV, is 0.53 per eV per atom."]}, "run_times": {"this_calculation": ["Our DFT code, revPBE single point, 5 runs (6 atoms): from 3 s (7×7×7 k-mesh, light settings) to 8 s (7×7×7 k-mesh, spin-polarised, light settings) on 4 vCPUs (Intel Xeon), summing to 26 s.", "Our DFT code, revPBE relaxation (6 atoms, 7×7×7 k-mesh, 5 steps): 15 s on 4 vCPUs (Intel Xeon).", "Our DFT code, revPBE single point with band energies (6 atoms, 432 k-points, bands at 72 k-points): 9 s on 4 vCPUs (Intel Xeon).", "Together these used 3.3 vCPU-minutes."]}}